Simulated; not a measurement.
{"formula": "RuIr6Cu", "space_group": "P4/mmm", "property": "orbital make-up of the electronic states", "method": {"name": "r²SCAN, with Löwdin's projections of the states", "program": "our DFT code", "known_error": "In our tests on 61 crystals, our DFT code and VASP agreed within 0.05 eV on a centre and 1 point on a share nine times in ten, but another choice of orbitals often changes a share by 10 to 60% of itself, and typically moves a centre by 0.1 eV, or by 0.3 for an early metal's d and 0.7 for a metal's p."}, "notes": ["Our DFT code projects the states on free atoms' orbitals, made orthogonal by Löwdin's method, and our own script averages over energy, so counts and shares are approximate.", "A shell's centre is the mean energy of the middle 80% of its filled states, over all its element's atoms, and its marks are the means around their 10% and 90% points. Its count includes its share of the bonds, so a formally empty shell has one too.", "Energies are from the Fermi level, and states are counted down to −12 eV. A shell may have gaps between its marks, so its centre is a mean and needn't be a level. Weight in a distant band can pull a mark far out, and the centre too.", "Densities of states are of both spins, and are converged to about 5%, except beside narrow peaks and in dips. Those at the Fermi level are averaged over about 0.1 eV, so beside a steep edge they take in its tail.", "The rest of the states lies in shells that aren't named, such as most elements' outer s, or in no orbital, as between the atoms. Most metals' empty p shells aren't projected on, so their neighbours' counts and shares take in part of that weight.", "These states are calculated without spin–orbit coupling, which would split Ir 5d."], "values": {"filled_shells": {"Ru 4d": {"electrons_per_atom": 7.1, "centre_eV": -3.62, "lower_mark_eV": -6.7, "upper_mark_eV": -0.9}, "Ir 5d": {"electrons_per_atom": 7.9, "centre_eV": -3.66, "lower_mark_eV": -6.6, "upper_mark_eV": -0.7}, "Cu 3d": {"electrons_per_atom": 9.6, "centre_eV": -3.01, "lower_mark_eV": -4.8, "upper_mark_eV": -1.4}}, "states_at_the_fermi_level_per_eV_per_atom": 1.05, "mean_states_per_eV_per_atom_in_ranges_from_the_fermi_level": {"−1.5 to 0 eV": 1.06, "−0.3 to 0 eV": 1.0, "0 to 0.3 eV": 0.9, "0 to 1.5 eV": 0.92}, "shares_at_the_fermi_level_percent": {"Ir 5d": 72, "Ru 4d": 11, "Cu 3d": 8, "the rest": 8}, "states_at_the_fermi_level_per_eV_per_atom_of_its_element": {"Ru 4d": 0.95, "Ir 5d": 1.02, "Cu 3d": 0.65}}, "structure": {"cell": {"a": 3.817, "c": 7.615}, "sites": [["Ru", "1a", 0, 0, 0], ["Ir", "1c", 0.5, 0.5, 0], ["Ir", "1d", 0.5, 0.5, 0.5], ["Ir", "4i", 0, 0.5, 0.2479], ["Cu", "1b", 0, 0, 0.5]], "relaxed_in": "r²SCAN", "starting_structure": "a calculated one from the Alexandria database"}, "ground_state": {"method": "r²SCAN", "program": "our DFT code", "energy_above_hull_meV_per_atom": 70, "magnetic_order": "none"}, "notes_on_the_results": {"notes": ["Within 1.5 eV of the Fermi level the density of states, per eV and atom and averaged over about 0.1 eV, is highest (1.24) at +0.95 eV. Within 1.5 eV of the Fermi level it is lowest (0.68) at the upper end of that range."]}, "run_times": {"this_property": ["Our DFT code, r²SCAN single point with density of states (8 atoms, 405 k-points, 2,601-point k-mesh for the density of states): 51 s on 4 vCPUs (Intel Xeon)."]}}